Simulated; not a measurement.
{"formula": "K3CdNi2F9", "space_group": "P-3m1", "property": "band gap", "method": {"name": "HSE06, without phonons or spin–orbit coupling", "program": "dft", "known_error": "In our tests on 44 magnetic insulators of 3d metals, HSE06 missed the measured gap, mostly an edge of absorption, by 0.7 eV on average, and was usually too wide."}, "notes": ["Excitations within a partly filled d shell can absorb light far below this gap.", "The remaining notes are on the crystal's structure and ground state.", "r²SCAN+U can choose the wrong magnetic order, or give one to a crystal that really has none."], "structure": {"cell": {"a": 5.828, "c": 7.197}, "sites": [["K", "1a", 0, 0, 0], ["K", "2d", "1/3", "2/3", 0.3237], ["Cd", "1b", 0, 0, 0.5], ["Ni", "2d", "1/3", "2/3", 0.8436], ["F", "3e", 0.5, 0, 0], ["F", "6i", 0.1742, 0.8258, 0.6811]], "relaxed_in": "r²SCAN+U (U = 2.4 eV on Ni)", "starting_structure": "a calculated one from the Alexandria database"}, "values": {"band_gap_eV": 5.92, "gap_type": "indirect, but nearly direct", "valence_top_at": "L", "conduction_bottom_at": "Γ", "least_direct_gap_eV": 5.94, "least_direct_gap_at": "Γ", "sizes_of_the_largest_moments_within_atomic_spheres_μB": {"Ni": 1.75}}, "ground_state": {"method": "r²SCAN+U", "program": "dft", "energy_above_hull_meV_per_atom": 11, "band_gap_eV": 5.01, "magnetic_order": "antiferromagnetic"}, "run_times": {"this_property": ["HSE06 single point with band energies (15 atoms, 36 k-points, bands at 3 k-points, spin-polarised): 47 s on 16 vCPUs (Intel Xeon)."]}}